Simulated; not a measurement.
{"formula": "TiNi", "space_group": "Pm-3m", "property": "relaxed structure and ground state", "method": {"name": "r²SCAN-L", "program": "VASP 6.6.1", "in_general": "The crystal is relaxed with density functional theory in VASP, a plane-wave PAW code, using r²SCAN-L, a meta-GGA functional that takes the density's Laplacian in place of the orbitals' kinetic energy, with spin. DFT starts from a learned potential's guess (PET-MAD or PET-OMat) where that lies near the starting structure, and from the starting structure too where the guess goes far. A few collinear magnetic orders are tried wherever a moment survives, and the relaxation keeps the starting symmetry unless such an order lowers it. All this is at 0 K, for perfectly ordered crystals, without zero-point energy, spin–orbit coupling, a Hubbard U or long-range dispersion forces. VASP gives the energies, forces and stresses, and our own optimiser moves the atoms and the cell, with the stress corrected for the finite cutoff. With moments it converges badly in VASP at these settings. In our tests on 16 small magnets a tenth of its runs failed, and only four crystals had a result after four or more hours on 16 CPUs. Four elements that it doesn't take here converged in it to energies that seem too low by over 0.1 eV per atom, and a compound could do the same.", "caveats": ["In our tests this functional took one or more elements, which it isn't run on, to energies that seem too low by over 0.1 eV per atom. A compound could do the same."]}, "caution": "Some of these results are doubtful; see the notes after them.", "values": {"volume_Å3_per_atom": 13.47, "density_g_per_cm3": 6.57, "formation_energy_eV_per_atom": -0.332, "band_gap_eV": 0.0, "magnetic_order": "none"}, "structure": {"cell": {"a": 2.998}, "sites": [["Ti", "1a", 0, 0, 0], ["Ni", "1b", 0.5, 0.5, 0.5]], "relaxed_in": "r²SCAN-L", "starting_structure": "a calculated one from the Materials Project", "before_relaxation": {"space_group": "Pm-3m", "cell": {"a": 2.988}, "sites": [["Ti", "1a", 0, 0, 0], ["Ni", "1b", 0.5, 0.5, 0.5]]}}, "notes_on_the_results": {"notes": ["Relaxed TiNi: space group Pm-3m, 2 atoms in the primitive cell, 13.47 Å³ per atom, 6.57 g/cm³", "Neighbours: Ti has 8 Ni at 2.60 Å and 6 Ti at 3.00 Å. Ni has 8 Ti at 2.60 Å and 6 Ni at 3.00 Å.", "Formation energy: −0.332 eV per atom, from hcp Ti (space group P6_3/mmc) and ferromagnetic fcc Ni (space group Fm-3m).", "Magnetism: no moments. No lower state came from starting with parallel or opposed spins. But a rougher run with a net moment of 1 μB held in the primitive cell lay 12.1 meV per atom lower, so a state with moments probably lies lower. The largest moment on an atom in the run that had moments, 0.50 μB, counts as the crystal's, although the results here are for the state without any.", "Band gap (r²SCAN-L): none, so it is a metal. The density of states at the Fermi level, averaged over about 0.1 eV, is 1.33 per eV per atom."], "on_the_method": {"caveats": ["Magnetism: no moments. No lower state came from starting with parallel or opposed spins. But a rougher run with a net moment of 1 μB held in the primitive cell lay 12.1 meV per atom lower, so a state with moments probably lies lower."]}}, "run_times": {"this_calculation": ["VASP, r²SCAN-L single point, 12 runs (light settings): from 34 s (2 atoms, 1,458 k-points) to 7.9 min (2 atoms, 1,458 k-points, spin-polarised) on 4 vCPUs, summing to 33 min.", "VASP, r²SCAN-L single point (4 atoms, 1,024 k-points, spin-polarised, light settings): 3.0 min on 16 vCPUs (AMD EPYC).", "The learned potential PET-OMat, finite-difference Hessian to precondition DFT's relaxation, 2 runs (2 atoms): 9 s each on 4 vCPUs (AMD EPYC).", "VASP, r²SCAN-L relaxation, 2 runs (2 atoms, 3 steps): 3.1 min (4,000 k-points) and 3.9 min (2,048 k-points) on 4 vCPUs (AMD EPYC).", "VASP, r²SCAN-L single point with band energies (2 atoms, 1,458 k-points, bands at 146 k-points): 1.9 min on 4 vCPUs (AMD EPYC).", "Together these used 3.6 vCPU-hours."]}}